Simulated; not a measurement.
{"reaction": "MoO2Cl2 → MoO2Cl + Cl", "what": "Loss of Cl from dichlorodioxomolybdenum as a radical, in the gas", "about": "Each species is calculated as one uncharged molecule in vacuum, in its lowest form found, whatever its form in a real solid, liquid or vapour. Molecules are chosen to fill series, and some have never been made.", "series": ["Loss of Cl from MO2Cl2 as a radical, in the gas", "Loss of X from MoO2X2 as a radical, in the gas", "Loss of Cl from MoClₙO₄₋ₙ as a radical, in the gas"], "method": {"program": "The DFT code, in Gaussian basis sets, with all electrons and scalar relativity (X2C).", "structures": "Shapes, conformers and spins were searched with the learned potential OrbMol-v2. The lowest few of each spin were then relaxed in PBE0-D3(BJ), which also gave the harmonic vibrations. That used x2c-TZVPPall on C and H, and the energies' basis on other atoms.", "energies": "Single points on those structures, each with a search for lower electronic states, in x2c-TZVPPall (quadruple zeta from K on) with added diffuse functions, and with no counterpoise correction. Open shells are unrestricted, and so is a singlet where that lowers it. Each species has the spin that is lowest in ωB97M-V, which is the main method. ωB97M(2) is a double hybrid. Its second-order term can fail badly for a partly filled d shell, above all in the first row.", "CCSD(T)": "On restricted Hartree–Fock orbitals, in x2c-TZVPPall, plus MP2's change on going to x2c-QZVPPall with added diffuse functions. Hf to Hg instead have cc-pwCVTZ-PP and cc-pwCVQZ-PP, with core potentials. The valence is correlated, with any shells just under it, and the rest is frozen. It isn't extrapolated to a complete basis.", "thermal_terms": "An ideal gas at 1 bar, of rigid rotors with PBE0-D3(BJ)'s unscaled harmonic vibrations. The entropy of modes under about 100 cm⁻¹ is damped by Grimme's formula. Only one conformer counts, so entropies and free energies of floppy molecules are rough. All the methods share these terms, and the spin–orbit shift.", "charges_and_bond_orders": "Intrinsic charges and spin populations come from the DFT code's own form of intrinsic atomic orbitals, and bond orders are Wiberg–Mayer indices in similar orbitals.", "spin_orbit_coupling": "Its shift is that of self-consistent two-component PBE0, in a triple-zeta basis with spin–orbit core potentials on heavy atoms. A light degenerate radical has its first-order lowering instead, and a free F, Cl or Br atom has its hydride's shift plus that lowering (an atom's from the DFT code's built-in PBE atom)."}, "check_against_measurements": "On 30 measured transition metals' bond enthalpies (nearly all to F, Cl or methyl, and none of them to Zr or Hf), ωB97M-V is off by a mean of 18 kJ/mol (4.8%), and passes the marks that were set beforehand. Its changes between like molecules are 23% off, and 47 of the 49 clear ones have the right sign. The other methods' mean errors are PBE0-D3(BJ) 3.7%, r²SCAN-D4 6.2%, ωB97M(2) 5.3%, CCSD(T) 3.8% on 25. CCSD(T)'s leaves out 1 case with a free Cu atom or opposed spins, withheld by a rule made after this check showed that such values can be far off.", "check_of_the_search": "Of 139 random reactions that were searched again, with 2.5 times the effort and other random starts, 0 of 263 species and 2 of 32 saddles came out over 4 kJ/mol lower. The largest fall in a barrier was 41 kJ/mol (13%). The reaction enthalpies moved by a mean of 0.1 kJ/mol (0.04%). That leaves out 1 whose repeat hadn't ended.", "products_less_reactants": {"enthalpy_at_298_K_kJ_per_mol": {"ωB97M-V": 401.9, "PBE0-D3(BJ)": 411.9, "r²SCAN-D4": 428.6, "ωB97M(2)": 413.4, "CCSD(T)": 402.4}, "agreement": "The 5 values agree on its sign. They span 27 kJ/mol, or 7% of ωB97M-V's.", "its_parts_kJ_per_mol": {"ωB97M-V electronic energy": 408.7, "spin–orbit shift": -3.9, "PBE0-D3(BJ) zero-point energy": -6.0, "heating to 298 K": 3.0}, "PBE0-D3(BJ)_entropy_at_298_K_J_per_mol_K": 148, "ωB97M-V_Gibbs_energy_at_1_bar_kJ_per_mol": {"298 K": 358, "500 K": 328, "700 K": 298}, "D3(BJ)_dispersion's_part_of_PBE0's_value_kJ_per_mol": 7.0}, "the_broken_bond_in_PBE0-D3(BJ)": {"ligand": "Cl", "distances_Å": {"Mo–Cl": 2.246}, "bond_order": 0.85, "relaxed_force_constant_N_per_m": 282, "ligand's_intrinsic_charge_e": -0.33, "ligand's_Bader_charge_e": -0.49, "electronic_energy_to_part_the_unrelaxed_fragments_kJ_per_mol": 430, "their_relaxation_afterwards_kJ_per_mol": {"the rest": -12, "the ligand": 0}}, "ceilings_on_the_rate": {"method": "A rough ceiling, as no path was searched: the equilibrium constant, times the rate at which the two products would rejoin if every collision of hard spheres 5 Å across did so, and at most kT/h. A barrier to rejoining, a change of spin or the need to line up makes the real rate lower, perhaps by powers of ten. It's the forward rate alone, in the high-pressure limit, so a small molecule at a reactor's pressure can be far slower, and a surface far faster. The rates aren't checked against measurements, and an error of 10 kJ/mol changes one 8-fold at 300 °C. The methods share their entropies, whose error can be tenfold too, and isn't in the spread.", "200 °C": {"log10_of_the_rate_per_s": {"ωB97M-V": -26.8, "PBE0-D3(BJ)": -27.9, "r²SCAN-D4": -29.7, "ωB97M(2)": -28.1, "CCSD(T)": -26.8}, "spread_across_methods_in_powers_of_ten": 3.0, "in_ωB97M-V": {"set_by": "the products' parting", "ΔH_kJ_per_mol": 402, "log10_of_the_prefactor_of_exp(−ΔH/RT)_per_s": 17.6}}, "300 °C": {"log10_of_the_rate_per_s": {"ωB97M-V": -19.1, "PBE0-D3(BJ)": -20.0, "r²SCAN-D4": -21.5, "ωB97M(2)": -20.1, "CCSD(T)": -19.1}, "spread_across_methods_in_powers_of_ten": 2.4, "in_ωB97M-V": {"set_by": "the products' parting", "ΔH_kJ_per_mol": 402, "log10_of_the_prefactor_of_exp(−ΔH/RT)_per_s": 17.6}}, "400 °C": {"log10_of_the_rate_per_s": {"ωB97M-V": -13.7, "PBE0-D3(BJ)": -14.5, "r²SCAN-D4": -15.7, "ωB97M(2)": -14.6, "CCSD(T)": -13.7}, "spread_across_methods_in_powers_of_ten": 2.1, "in_ωB97M-V": {"set_by": "the products' parting", "ΔH_kJ_per_mol": 402, "log10_of_the_prefactor_of_exp(−ΔH/RT)_per_s": 17.5}}}, "species": [{"species": "MoO2Cl2", "name": "dichlorodioxomolybdenum", "formula": "Cl2MoO2", "spin": "singlet", "starts_relaxed": {"by the learned potential": 16, "by DFT, until clearly higher": 3}, "in_PBE0-D3(BJ)": {"bonds_to_the_centre": [{"ligand": "O", "count": 2, "distances_Å": {"Mo–O": 1.66}, "bond_order": 1.88, "relaxed_force_constant_N_per_m": 878, "ligand's_intrinsic_charge_e": -0.46}, {"ligand": "Cl", "count": 2, "distances_Å": {"Mo–Cl": 2.246}, "bond_order": 0.85, "relaxed_force_constant_N_per_m": 282, "ligand's_intrinsic_charge_e": -0.33}], "angles_degrees": {"Cl–Mo–Cl": [111], "Cl–Mo–O": [110], "O–Mo–O": [107]}, "centre's_charge_e": {"intrinsic": 1.57, "Bader": 2.49}, "dipole_moment_D": 1.17, "highest_filled_level_eV": -9.98, "orbital_gap_eV": 6.18, "zero_point_energy_kJ_per_mol": 24.6, "entropy_at_298_K_J_per_mol_K": 338, "strongest_harmonic_infrared_bands_[cm⁻¹,km/mol]": [[243, 3], [447, 30], [462, 118], [1036, 182], [1073, 121]], "atoms_Å": "Mo 0.000 0.000 0.000; O -0.266 -1.165 -1.152; O -1.480 0.655 0.369; Cl 0.886 -0.942 1.836; Cl 1.343 1.594 -0.836"}}, {"species": "MoO2Cl", "name": "chlorodioxomolybdenum", "formula": "ClMoO2", "spin": "doublet", "⟨S²⟩_in_ωB97M-V": 0.754, "starts_relaxed": {"by the learned potential": 16, "by DFT, until clearly higher": 5}, "in_PBE0-D3(BJ)": {"bonds_to_the_centre": [{"ligand": "O", "count": 2, "distances_Å": {"Mo–O": 1.671}, "bond_order": 1.93, "relaxed_force_constant_N_per_m": 830, "ligand's_intrinsic_charge_e": -0.51}, {"ligand": "Cl", "count": 1, "distances_Å": {"Mo–Cl": 2.259}, "bond_order": 0.83, "relaxed_force_constant_N_per_m": 265, "ligand's_intrinsic_charge_e": -0.4}], "angles_degrees": {"Cl–Mo–O": [118], "O–Mo–O": [111]}, "centre's_charge_e": {"intrinsic": 1.42, "Bader": 2.16}, "centre's_intrinsic_spin_population": 0.98, "dipole_moment_D": 2.04, "highest_filled_level_eV": -7.58, "orbital_gap_eV": 3.74, "zero_point_energy_kJ_per_mol": 18.7, "entropy_at_298_K_J_per_mol_K": 321, "strongest_harmonic_infrared_bands_[cm⁻¹,km/mol]": [[127, 21], [323, 4], [446, 58], [1003, 239], [1055, 103]], "atoms_Å": "Mo 0.000 0.000 0.000; O 1.090 -0.877 -0.914; O 0.330 1.636 -0.069; Cl -0.644 -0.862 1.986"}}, {"species": "Cl", "name": "chlorine atom", "formula": "Cl", "smiles": "[Cl]", "spin": "doublet", "⟨S²⟩_in_ωB97M-V": 0.752}], "run_times": ["search over shapes, conformers and spins, with the learned potential OrbMol-v2, 2 runs (4 to 5 atoms): 15 to 17 s each on 4 vCPUs (AMD EPYC).", "PBE0-D3(BJ) relaxations and vibrations, in the DFT code, 3 runs (1 to 5 atoms): 5 to 291 s each on 4 vCPUs (AMD EPYC, Intel Xeon).", "single points in four functionals, with PBE0's charges and bond orders, in the DFT code, 3 runs (1 to 5 atoms): 7 to 62 s each on 4 vCPUs (AMD EPYC, Intel Xeon).", "PBE0 single points without and with spin–orbit coupling, in the DFT code, 3 runs (2 to 5 atoms): 3 to 22 s each on 4 vCPUs (AMD EPYC).", "CCSD(T) in a triple-zeta basis, and MP2 in a quadruple-zeta one, in the DFT code, 2 runs (4 to 5 atoms): 23 to 54 s each on 8 vCPUs (AMD EPYC).", "CCSD(T) in a triple-zeta basis, and MP2 in a quadruple-zeta one, in the DFT code (1 atoms): 4 s on 4 vCPUs (AMD EPYC).", "PBE0-D3(BJ) single points of the two unrelaxed fragments, in the DFT code (4 atoms): 7 s on 4 vCPUs (AMD EPYC)."]}